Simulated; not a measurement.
{"formula": "C28H28Cl2Sn2", "space_group": "P-1", "property": "band gap", "method": {"name": "HSE06, without phonons or spin–orbit coupling, but for the values that name the coupling", "program": "dft", "known_error": "In our tests on crystals of molecules or rare-gas atoms, HSE06's gap was 2 to 4.6 eV narrower than our G₀W₀'s and 3.8 narrower than one measured band gap, though 0.3 above one edge of absorption."}, "notes": ["The change that spin–orbit coupling makes to the gap is from HSE06 made self-consistent with it.", "Coordinates of k are in the reciprocal axes of the conventional cell."], "caution": "The crystal's structure or ground state is in some doubt; see the notes after the results.", "values": {"band_gap_eV": 4.87, "gap_type": "direct", "valence_top_at": "zone-boundary point k = (−0.5, 0.5, 0.5)", "conduction_bottom_at": "zone-boundary point k = (−0.5, 0.5, 0.5)", "least_direct_gap_eV": 4.87, "band_gap_with_spin_orbit_eV": 4.87, "least_direct_gap_with_spin_orbit_eV": 4.87}, "structure": {"cell": {"a": 5.941, "b": 9.097, "c": 12.57, "alpha": 100.38, "beta": 100.02, "gamma": 101.66}, "sites": [["Sn", "2i", 0.1236, 0.3902, 0.1837], ["C", "2i", 0.0061, 0.2413, 0.3769], ["C", "2i", 0.0233, 0.9354, 0.9584], ["C", "2i", 0.0501, 0.1901, 0.4747], ["C", "2i", 0.1186, 0.223, 0.0385], ["C", "2i", 0.1411, 0.7317, 0.2586], ["C", "2i", 0.192, 0.3145, 0.3359], ["C", "2i", 0.2502, 0.6322, 0.1993], ["C", "2i", 0.2177, 0.8904, 0.2727], ["C", "2i", 0.2805, 0.211, 0.5325], ["C", "2i", 0.4225, 0.3362, 0.395], ["C", "2i", 0.4363, 0.6938, 0.1539], ["C", "2i", 0.4036, 0.9508, 0.2272], ["C", "2i", 0.4662, 0.2843, 0.4924], ["C", "2i", 0.5126, 0.8527, 0.1681], ["H", "2i", 0.0188, 0.0413, 0.1244], ["H", "2i", -0.006, 0.6858, 0.2934], ["H", "2i", 0.0471, 0.2616, 0.9652], ["H", "2i", 0.0964, 0.8678, 0.4953], ["H", "2i", 0.1744, 0.7761, 0.6671], ["H", "2i", 0.2115, 0.9383, 0.9763], ["H", "2i", 0.1322, 0.9671, 0.3186], ["H", "2i", 0.3023, 0.2225, 0.0391], ["H", "2i", 0.3161, 0.1709, 0.6085], ["H", "2i", 0.3421, 0.1004, 0.8669], ["H", "2i", 0.3541, 0.6966, 0.4621], ["H", "2i", 0.5242, 0.6192, 0.1077], ["H", "2i", 0.4616, 0.0744, 0.2371], ["H", "2i", 0.5703, 0.3952, 0.3664], ["Cl", "2i", 0.2936, 0.6256, 0.8347]], "relaxed_in": "r²SCAN+rVV10", "starting_structure": "a measured one from the Crystallography Open Database"}, "ground_state": {"method": "r²SCAN+rVV10", "program": "dft", "energy_above_hull_meV_per_atom": 174, "band_gap_eV": 4.13, "band_gap_with_spin_orbit_eV": 4.12, "magnetic_order": "none"}, "notes_on_the_results": {"notes": ["The remaining notes are on the crystal's structure and ground state.", "Its volume ends 9% smaller and its cell's a ends 7% shorter than in the measured structure from which it began. The calculation leaves out thermal and zero-point expansion."]}, "run_times": {"this_property": ["HSE06 single point with band energies (60 atoms, 12 k-points, bands at 6 k-points): 17 s on 32 vCPUs (AMD EPYC).", "HSE06 single point with band energies (60 atoms, 8 k-points, bands at 1 k-point): 15 s on 16 vCPUs (AMD EPYC).", "HSE06+SOC single point with band energies (60 atoms, 8 k-points, bands at 1 k-point): 3.6 min on 32 vCPUs (Intel Xeon).", "Together these used 2.1 vCPU-hours."]}}